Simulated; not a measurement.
{"step": "SiCl3CH2CHCH2* → CH2CHCH2* + SiCl3*", "face": "MnP-type RhSi(011)", "about": "Part of a network of reactions for the thermal atomic layer deposition of RhSi on itself. The slab was cut from the crystal at rev-vdW-DF2's lattice (a = 5.570, b = 3.107, c = 6.393 Å), and is 7.0 Å thick, with its lowest 50% of atoms held and Si outermost. In rev-vdW-DF2 it had the lowest surface energy of 38 endings of 9 low-index faces that aren't polar, each in its smallest cell, at chemical potentials midway between those of the film's equilibria with its two neighbouring solids. In rev-vdW-DF2's tests of this slab with Cl, CO and an adatom, a finer k-mesh than the energies' moved an energy of adsorption by up to 0.02 eV (1.2%), and more held layers by 0.05 eV (3.8%), where the percentages are of those energies' mean size. The film is taken to be this form of the crystal, though it may grow in another, or be amorphous.", "method": "Plane-wave PAW DFT in our DFT code. rev-vdW-DF2 made the structures and vibrations, from starts that learned potentials proposed, and r²SCAN+rVV10, optB88-vdW and RPBE are single points on those structures. optB88-vdW is close kin to rev-vdW-DF2, so their agreement shows little, and RPBE has no dispersion, so it binds large fragments too weakly. A star marks what is adsorbed. Each fragment is alone in its cell on a clean face, where a film that grows is crowded and rough. Energies are electronic, with no zero-point energy unless they say so. The slab is Rh48Si48, with its lowest 48 atoms held, in a cell of 1.58 nm² by 25 Å, with a dipole correction. Its k-mesh is 2×2 shifted for structures and 2×2 shifted for energies, which are extrapolated from a Gaussian smearing of 0.2 eV. Each energy had a search for lower electronic states. rev-vdW-DF2's also tested for a magnet, and the other methods have spin only where it found one. Wavenumbers are with the slab held still, so by the reduced mass the stretch of a bond to one of its atoms is too low, by up to about half where that atom is much the lighter. Reactants and products are each at their lowest found, and apart, from runs that aren't among those timed here. For a metal complex that any cycle doses, a whole silane, H2, O2, O3 and N2O, that is only among the forms in which it lands from the gas. Free molecules and solids were relaxed in rev-vdW-DF2 too, in cells and meshes of their own, and each method has one cutoff for them and the slab. Atoms count as bonded within 1.22 times the sum of their covalent radii plus 0.1 Å, and hollows of different stacking aren't told apart.", "search": "The learned potential PET-MAD began 18 scans and 40 guesses with the bonds half made, and refined the lowest, which it also tried at 24 other places. Another learned potential climbed from 32 copies of the lowest tops. DFT tried 3 of the lowest paths, and a lower one may exist. Moves between sites and conformers are taken to be faster than the step. One calculator jumped between all these structures, which is the likely cause of any warning on its trajectory's energy.", "known_errors": ["Against 15 barriers of small molecules on Ru, Rh, Ir and NiAl, derived from measurements (three are those of functionals that match molecular beams, one of them RPBE), the mean absolute error was 0.41 eV (46% of the mean size) in rev-vdW-DF2, 0.50 (55%) in r²SCAN+rVV10, 0.35 (39%) in optB88-vdW and 0.16 (18%) in RPBE. On average rev-vdW-DF2 put the 7 from the gas 0.56 eV (77%) too low, the 5 splittings on the surface 0.29 eV (31%) too low and the 3 recombinations 0.28 eV (22%) too high. In rev-vdW-DF2, 29 differences between them of over 0.2 eV (0.87 on average) were 58% off, and 86% had the right sign. So rev-vdW-DF2 missed our pass mark (0.2 eV and 25%, with differences under 50% off and 85% right in sign). RPBE met it. Trends between faces are barely tested. No measured case had a halogen, a precursor or a large ligand, or was on Mo or a silicide.", "A random 162 steps were searched again on PET-MAD alone, about three times as hard and from another seed. In rev-vdW-DF2 its top was over 0.1 eV lower (about 14% of a typical barrier) in 24, and that much higher in 11. Only 10 of the lower ones were converged saddles that lead to the products, and those were at most 0.5 eV lower.", "As a test of the program alone, VASP made r²SCAN+rVV10 single points on the same structures for 1099 steps of smaller fragments without spin. Its barriers differed from our DFT code's by a mean 0.004 eV (0.6% of their mean size), and by at most 0.03."], "outcome": "The top is a saddle that was converged on DFT's forces, with a negative curvature along its mode. DFT relaxations from its two sides gave the structures before and after it. Those could stop at 0.05 eV/Å, so either may be a shelf and no true minimum.", "top_above_the_reactants_eV": {"rev-vdW-DF2": 1.27, "r²SCAN+rVV10": 1.54, "optB88-vdW": 1.34, "RPBE": 1.41, "range": "0.27 eV, 19% of their mean size (0.27 eV without RPBE)"}, "top_above_the_free_molecule_eV": {"rev-vdW-DF2": 0.18, "r²SCAN+rVV10": 0.29, "optB88-vdW": 0.11, "RPBE": 1.53, "range": "1.42 eV, 269% of their mean size (0.18 eV without RPBE)", "signs": "agree"}, "reaction_energy_eV": {"rev-vdW-DF2": -0.79, "r²SCAN+rVV10": -0.82, "optB88-vdW": -0.68, "RPBE": -0.48, "range": "0.34 eV, 49% of their mean size (0.14 eV without RPBE)", "signs": "agree"}, "rates": {"about": "By transition-state theory, at kT/h over the highest in free energy of the top and the two sides, with no tunnelling, diffusion or count of equivalent paths. Where two fragments meet, a constant is per site, and is to be multiplied by both coverages. The adsorbate's atoms vibrate harmonically on a rigid slab, with imaginary modes and those under 50 cm⁻¹ raised to that, which understates the entropy of what is loosely bound.", "°C": [200, 300, 400], "forward": {"rev-vdW-DF2_zero_point_change_to_the_top_eV": -0.06, "rev-vdW-DF2_prefactor_over_the_top_at_300_°C_per_s": "4.2e+13", "log10_rate_constant_per_s": {"rev-vdW-DF2": [0.7, 3.0, 4.7], "r²SCAN+rVV10": [-2.2, 0.6, 2.7], "optB88-vdW": [-0.1, 2.4, 4.1], "RPBE": [-0.8, 1.8, 3.6], "range": [2.9, 2.4, 2.0], "range_without_RPBE": [2.9, 2.4, 2.0]}}, "backward": {"rev-vdW-DF2_zero_point_change_to_the_top_eV": -0.02, "rev-vdW-DF2_prefactor_over_the_top_at_300_°C_per_s": "8.6e+12", "log10_rate_constant_per_s": {"rev-vdW-DF2": [-8.7, -4.9, -2.3], "r²SCAN+rVV10": [-12.0, -7.6, -4.5], "optB88-vdW": [-8.3, -4.6, -2.0], "RPBE": [-6.9, -3.4, -1.0], "range": [5.1, 4.2, 3.5], "range_without_RPBE": [3.7, 3.0, 2.5]}}, "from_the_gas": {"about": "Of an ideal gas that is trapped at every collision, and then either leaves or takes this step, on 15 sites a nm².", "collisions_per_site_and_s_at_10_Pa": [6100.0, 5500.0, 5100.0], "log10_chance_per_collision": {"rev-vdW-DF2": [-7.5, -7.1, -6.7], "r²SCAN+rVV10": [-8.7, -8.0, -7.5], "optB88-vdW": [-6.8, -6.5, -6.2], "RPBE": [-21.9, -18.9, -16.8], "range": [15.1, 12.4, 10.6], "range_without_RPBE": [1.9, 1.5, 1.3]}}}, "in_rev-vdW-DF2": {"apart": {"SiCl3CH2CHCH2*": "C to 1 Si (×2)", "CH2CHCH2*": "C to 1 Si (×2)", "SiCl3*": "Si to 1 Rh"}, "along_the_path": {"before": {"eV_against_the_top_on_the_structures_mesh": -1.21, "parting_C6–Si9_Å": 1.88, "bonded": "C to 1 Si; C to 1 Rh"}, "top": {"eV_against_the_top_on_the_structures_mesh": 0.0, "parting_C6–Si9_Å": 2.52, "bonded": "C to 1 Si; C to 1 Rh; Cl to 1 Si"}, "after": {"eV_against_the_top_on_the_structures_mesh": -0.64, "parting_C6–Si9_Å": 3.98, "bonded": "C to 1 Si; C to 1 Rh (×2); Cl to 1 Si (×2)"}}, "at_the_top": {"bonds_to_the_slab_Å": {"C1–Si(s)": [1.92], "C4–Rh(s)": [2.33], "Cl12–Si(s)": [2.31]}, "own_bonds_Å": {"C1–C4": 1.5, "C4–C6": 1.41, "Si9–Cl10": 2.12, "Si9–Cl11": 2.11, "Si9–Cl12": 2.43}, "bader_charge_e": -1.07, "bader_charges_e": {"C1": -0.61, "C4": -0.09, "C6": -0.13, "Si9": 1.63, "Cl10": -0.72, "Cl11": -0.7, "Cl12": -0.68}, "work_function_eV": {"clean": 4.84, "with_it": 5.11}, "d_band_centre_of_the_bonded_atoms_when_clean_eV": -2.07, "largest_move_of_a_slab_atom_Å": 0.23, "wavenumbers_cm-1": "214i 17 39 54 69 82 99 135 141 160 175 182 193 242 383 410 442 478 571 702 790 835 913 950 967 1052 1145 1215 1347 1389 1446 2948 2986 3014 3038 3129", "structure_Å": "C1 0.00 0.00 1.99; H2 0.13 0.96 2.51; H3 0.45 -0.81 2.58; C4 -1.42 -0.29 1.61; H5 -2.02 0.59 1.36; C6 -2.12 -1.43 2.05; H7 -1.59 -2.23 2.55; H8 -3.10 -1.69 1.65; Si9 -3.50 -0.39 3.89; Cl10 -3.13 1.68 3.65; Cl11 -4.64 -0.48 5.66; Cl12 -5.45 -0.52 2.44; Si(s) 0.74 -0.02 0.22; Rh(s) -1.38 -1.23 -0.52; Si(s) -5.33 -0.41 0.13"}}, "notes": ["SiCl3CH2CHCH2* is taken as it lands from the gas, with no full bond from its Si to the slab. A form with one may be much lower, and may be the one in which it lands on another face.", "In RPBE the reactant lies above the free molecule at this structure, so that method's rates here mean little."], "run_times": ["a search for a fragment's poses with the learned potential PET-MAD (108 atoms): 954 s on 16 vCPUs (Intel Xeon).", "a search for a step's saddles with the learned potential PET-MAD (108 atoms): 1,339 s on 16 vCPUs (AMD EPYC).", "rev-vdW-DF2 search for a saddle and its ends in our DFT code, with the learned potential PET-MAD choosing the steps, 2 runs (108 atoms): 729 to 3,020 s each on 16 vCPUs (AMD EPYC, Intel Xeon).", "rev-vdW-DF2 relaxation of a slab in our DFT code (96 atoms): 34 s on 16 vCPUs (AMD EPYC).", "rev-vdW-DF2 single point on a slab in our DFT code, with a search for lower electronic states, 3 runs (96 to 108 atoms): 30 to 291 s each on 16 vCPUs (AMD EPYC).", "r²SCAN+rVV10 single point on a slab in our DFT code, with a search for lower electronic states, 2 runs (96 to 108 atoms): 138 to 149 s each on 16 vCPUs (AMD EPYC).", "optB88-vdW single point on a slab in our DFT code, with a search for lower electronic states, 2 runs (96 to 108 atoms): 26 to 40 s each on 16 vCPUs (AMD EPYC).", "RPBE single point on a slab in our DFT code, with a search for lower electronic states, 2 runs (96 to 108 atoms): 19 to 50 s each on 16 vCPUs (AMD EPYC).", "searches for saddles and their ends with a learned potential, and not DFT (108 atoms): 10 s on one shared H100.", "rev-vdW-DF2 force constants of an adsorbate by finite differences in our DFT code, 2 runs (108 atoms): 675 to 881 s each on 16 vCPUs (AMD EPYC)."]}